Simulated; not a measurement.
{"formula": "Sr3Au4Al4", "space_group": "I-43m", "property": "orbital make-up of the electronic states", "method": {"name": "r²SCAN, with Löwdin's projections of the states", "program": "our DFT code", "known_error": "In our tests on 61 crystals, our DFT code and VASP agreed within 0.05 eV on a centre and 1 point on a share nine times in ten, but another choice of orbitals often changes a share by 10 to 60% of itself, and typically moves a centre by 0.1 eV, or by 0.3 for an early metal's d and 0.7 for a metal's p."}, "notes": ["Our DFT code projects the states on free atoms' orbitals, made orthogonal by Löwdin's method, and our own script averages over energy, so counts and shares are approximate.", "A shell's centre is the mean energy of the middle 80% of its filled states, over all its element's atoms, and its marks are the means around their 10% and 90% points. Its count includes its share of the bonds, so a formally empty shell has one too.", "Energies are from the Fermi level, and states are counted down to −12 eV, or −17 for Al 3p. A shell may have gaps between its marks, so its centre is a mean and needn't be a level. Weight in a distant band can pull a mark far out, and the centre too.", "Densities of states are of both spins, and are converged to about 5%, except beside narrow peaks and in dips. Those at the Fermi level are averaged over about 0.1 eV, so beside a steep edge they take in its tail.", "The rest of the states lies in shells that aren't named, such as most elements' outer s, or in no orbital, as between the atoms. Most metals' empty p shells aren't projected on, so their neighbours' counts and shares take in part of that weight.", "The empty d shell of Sr is projected on for the shares, and not for the counts.", "The d shell of Sr is wide enough to take in part of the neighbours' states, so its weight at the Fermi level can be too high.", "These states are calculated without spin–orbit coupling, which would split Au 5d."], "caution": "The crystal's structure or ground state is in some doubt; see the notes after the results.", "structure": {"cell": {"a": 8.019}, "sites": [["Sr", "6b", 0, 0.5, 0.5], ["Au", "8c", 0.1893, 0.1893, 0.1893], ["Al", "8c", 0.3702, 0.3702, 0.3702]], "relaxed_in": "r²SCAN", "starting_structure": "a calculated one from the Alexandria database"}, "values": {"filled_shells": {"Au 5d": {"electrons_per_atom": 9.7, "centre_eV": -5.27, "lower_mark_eV": -6.2, "upper_mark_eV": -4.6}, "Al 3p": {"electrons_per_atom": 2.7, "centre_eV": -3.03, "lower_mark_eV": -7.0, "upper_mark_eV": -0.4}}, "states_at_the_fermi_level_per_eV_per_atom": 0.76, "mean_states_per_eV_per_atom_in_ranges_from_the_fermi_level": {"−1.5 to 0 eV": 0.39, "−0.3 to 0 eV": 0.58, "0 to 0.3 eV": 0.55, "0 to 1.5 eV": 0.36}, "shares_at_the_fermi_level_percent": {"Sr 4d": 41, "Al 3p": 34, "Au 5d": 5, "the rest": 20}, "states_at_the_fermi_level_per_eV_per_atom_of_its_element": {"Sr 4d": 1.14, "Au 5d": 0.1, "Al 3p": 0.7}}, "ground_state": {"method": "r²SCAN", "program": "our DFT code", "energy_above_hull_meV_per_atom": 2, "magnetic_order": "none"}, "notes_on_the_results": {"notes": ["Within 1.5 eV of the Fermi level the density of states, per eV and atom and averaged over about 0.1 eV, is highest (0.80) at −0.05 eV. It stays above half of that from −0.23 to +0.23 eV. Within 1.5 eV of the Fermi level it is lowest (0.17) at −0.35 eV.", "The remaining notes are on the crystal's structure and ground state.", "Spin–orbit coupling takes the ground state's density of states at the Fermi level from 0.76 to 0.59 per eV per atom. So large a change may come from a sharp peak, and is then unreliable."]}, "run_times": {"this_property": ["Our DFT code, r²SCAN single point with density of states, 2 runs (11 atoms, 6×6×6 k-mesh, 12×12×12 k-mesh for the density of states): 18 to 20 s each on 16 vCPUs (AMD EPYC).", "Of these, the runs added for the analysis of the shells (methods run: r²SCAN) used 5.3 vCPU-minutes.", "Of these, the runs added for the analysis of the Fermi level (methods run: r²SCAN) used 4.8 vCPU-minutes.", "A calculation may also rest on runs that weren't added for it."]}}